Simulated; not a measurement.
{"formula": "La3YP4", "space_group": "Cmmm", "property": "orbital make-up of the electronic states", "method": {"name": "r²SCAN+rVV10, with Löwdin's projections of the states", "program": "our DFT code", "known_error": "In our tests on 61 crystals, our DFT code and VASP agreed within 0.05 eV on a centre and 1 point on a share nine times in ten, but another choice of orbitals often changes a share by 10 to 60% of itself, and typically moves a centre by 0.1 eV, or by 0.3 for an early metal's d and 0.7 for a metal's p."}, "notes": ["Our DFT code projects the states on free atoms' orbitals, made orthogonal by Löwdin's method, and our own script averages over energy, so counts and shares are approximate.", "A shell's centre is the mean energy of the middle 80% of its filled states, over all its element's atoms, and its marks are the means around their 10% and 90% points. Its count includes its share of the bonds, so a formally empty shell has one too.", "Energies are from the Fermi level, and states are counted down to −12 eV, or −17 for La 5d, Y 4d and P 3p. A shell may have gaps between its marks, so its centre is a mean and needn't be a level. Weight in a distant band can pull a mark far out, and the centre too.", "Densities of states are of both spins, and are converged to about 5%, except beside narrow peaks and in dips. Those at the Fermi level are averaged over about 0.1 eV, so beside a steep edge they take in its tail.", "The rest of the states lies in shells that aren't named, such as most elements' outer s, or in no orbital, as between the atoms. Most metals' empty p shells aren't projected on, so their neighbours' counts and shares take in part of that weight.", "The d shells of La and Y are wide enough to take in part of the neighbours' states, so their weight in the filled states and at the Fermi level can be too high.", "The f shell of La is empty in the free atom, so its count is mixed in from other states, and its weight in the filled states and at the Fermi level depends much on the projection."], "caution": "The crystal's structure or ground state is in some doubt; see the notes after the results.", "values": {"filled_shells": {"La 5d": {"electrons_per_atom": 1.9, "centre_eV": null, "lower_mark_eV": null, "upper_mark_eV": -0.9}, "La 4f": {"electrons_per_atom": 0.2, "centre_eV": -1.22, "lower_mark_eV": -4.5, "upper_mark_eV": -0.4}, "Y 4d": {"electrons_per_atom": 1.8, "centre_eV": null, "lower_mark_eV": null, "upper_mark_eV": -0.9}, "P 3p": {"electrons_per_atom": 4.0, "centre_eV": -1.63, "lower_mark_eV": -3.0, "upper_mark_eV": -0.8}}, "states_at_the_fermi_level_per_eV_per_atom": 0.034, "mean_states_per_eV_per_atom_in_ranges_from_the_fermi_level": {"−1.5 to 0 eV": 0.89, "−0.3 to 0 eV": 0.073, "0 to 0.3 eV": 0.032, "0 to 1.5 eV": 0.18}, "shares_at_the_fermi_level_percent": {"P 3p": 61, "La 5d": 20, "La 4f": 11, "Y 4d": 6, "the rest": 2}, "states_at_the_fermi_level_per_eV_per_atom_of_its_element": {"La 5d": 0.018, "La 4f": 0.01, "Y 4d": 0.015, "P 3p": 0.041}}, "structure": {"cell": {"a": 8.427, "b": 11.91, "c": 4.214}, "sites": [["La", "2a", 0, 0, 0], ["La", "4f", 0.25, 0.25, 0.5], ["Y", "2b", 0.5, 0, 0], ["P", "4h", 0.2589, 0, 0.5], ["P", "4i", 0, 0.2547, 0]], "relaxed_in": "r²SCAN+rVV10", "starting_structure": "a calculated one from the Alexandria database"}, "ground_state": {"method": "r²SCAN+rVV10", "program": "our DFT code", "energy_above_hull_meV_per_atom": 21, "magnetic_order": "none"}, "notes_on_the_results": {"notes": ["Part of La 5d lies far down, among the s bands, which pull its lower mark down to −8.8 eV, and can pull its centre too, which comes out at −2.44 eV, so neither is given as a value.", "Part of Y 4d lies far down, among the s bands, which pull its lower mark down to −8.5 eV, and can pull its centre too, which comes out at −2.27 eV, so neither is given as a value.", "Within 1.5 eV of the Fermi level the density of states, per eV and atom and averaged over about 0.1 eV, is highest (1.96) at the lower end of that range. Within 1.5 eV of the Fermi level it is lowest (0.018) at +0.05 eV.", "The remaining notes are on the crystal's structure and ground state.", "The ground state's bands, in r²SCAN+rVV10, touch or overlap only slightly, and that functional can close a real gap."]}, "run_times": {"this_property": ["Our DFT code, r²SCAN+rVV10 single point with density of states (8 atoms, 225 k-points, 1,600-point k-mesh for the density of states): 22 s on 16 vCPUs (AMD EPYC)."]}}